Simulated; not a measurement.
{"formula": "Ti6VRu5", "space_group": "Immm", "property": "orbital make-up of the electronic states", "method": {"name": "r²SCAN, with Löwdin's projections of the states", "program": "our DFT code", "known_error": "In our tests on 61 crystals, our DFT code and VASP agreed within 0.05 eV on a centre and 1 point on a share nine times in ten, but another choice of orbitals often changes a share by 10 to 60% of itself, and typically moves a centre by 0.1 eV, or by 0.3 for an early metal's d and 0.7 for a metal's p."}, "notes": ["Our DFT code projects the states on free atoms' orbitals, made orthogonal by Löwdin's method, and our own script averages over energy, so counts and shares are approximate.", "A shell's centre is the mean energy of the middle 80% of its filled states, over all its element's atoms, and its marks are the means around their 10% and 90% points. Its count includes its share of the bonds, so a formally empty shell has one too.", "Energies are from the Fermi level, and states are counted down to −12 eV, or −17 for Ti 3d and V 3d. A shell may have gaps between its marks, so its centre is a mean and needn't be a level. Weight in a distant band can pull a mark far out, and the centre too.", "Densities of states are of both spins, and are converged to about 5%, except beside narrow peaks and in dips. Those at the Fermi level are averaged over about 0.1 eV, so beside a steep edge they take in its tail.", "The rest of the states lies in shells that aren't named, such as most elements' outer s, or in no orbital, as between the atoms. Most metals' empty p shells aren't projected on, so their neighbours' counts and shares take in part of that weight.", "The remaining notes are on the crystal's structure and ground state.", "r²SCAN can give a metal moments that are too large, or that the real one lacks, and can choose the wrong order."], "values": {"filled_shells": {"Ti 3d": {"electrons_per_atom": 2.8, "centre_eV": -2.46, "lower_mark_eV": -4.3, "upper_mark_eV": -0.8}, "V 3d": {"electrons_per_atom": 3.9, "centre_eV": -1.8, "lower_mark_eV": -3.6, "upper_mark_eV": -0.8}, "Ru 4d": {"electrons_per_atom": 7.4, "centre_eV": -2.94, "lower_mark_eV": -4.4, "upper_mark_eV": -1.5}}, "states_at_the_fermi_level_per_eV_per_atom": 0.4, "mean_states_per_eV_per_atom_in_ranges_from_the_fermi_level": {"−1.5 to 0 eV": 0.69, "−0.3 to 0 eV": 0.31, "0 to 0.3 eV": 0.52, "0 to 1.5 eV": 1.13}, "shares_at_the_fermi_level_percent": {"Ti 3d": 54, "Ru 4d": 16, "V 3d": 14, "the rest": 16}, "states_at_the_fermi_level_per_eV_per_atom_of_its_element": {"Ti 3d": 0.43, "V 3d": 0.65, "Ru 4d": 0.15}}, "structure": {"cell": {"a": 4.353, "b": 6.161, "c": 13.071}, "sites": [["Ti", "4g", 0, 0.2546, 0], ["Ti", "8l", 0, 0.248, 0.3314], ["V", "2b", 0, 0.5, 0.5], ["Ru", "2c", 0.5, 0.5, 0], ["Ru", "4i", 0, 0, 0.165], ["Ru", "4j", 0.5, 0, 0.3328]], "relaxed_in": "r²SCAN", "starting_structure": "a calculated one from the Alexandria database"}, "ground_state": {"method": "r²SCAN", "program": "our DFT code", "energy_above_hull_meV_per_atom": 0, "magnetic_order": "antiferromagnetic"}, "notes_on_the_results": {"notes": ["Within 1.5 eV of the Fermi level the density of states, per eV and atom and averaged over about 0.1 eV, is highest (2.36) at +1.40 eV. Within 1.5 eV of the Fermi level it is lowest (0.30) at −0.25 eV."]}, "run_times": {"this_property": ["Our DFT code, r²SCAN single point with density of states (24 atoms, 9×9×9 k-mesh, 16×16×16 k-mesh for the density of states, spin-polarised): 15 min on 16 vCPUs (AMD EPYC)."]}}